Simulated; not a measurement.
{"formula": "MgHfPd2", "space_group": "Fm-3m", "property": "relaxed structure and formation energy", "method": {"name": "r²SCAN", "program": "dft", "known_error": "On alloys and other crystals with few anions or none in our tests, it missed measured formation enthalpies by 0.05 eV per atom and volumes by 1.5% on average. Its competing phases and elements may have used any of our builds. Put on one zero, their energies agreed within 0.13 meV per atom in nine of ten, but about one magnetic run in fifty ended in another state."}, "notes": ["A learned potential took the relaxation's first steps, and DFT finished it. No distortion of lower symmetry was looked for, except any that an order of spins or orbitals brings, so the crystal may be unstable against one.", "The values with spin–orbit coupling rest on a further run, with no atom moved. All the others leave it out.", "The hull is built from a list of measured and predicted phases of these elements, in the same method. Most of those were relaxed by a learned potential and then loosely by DFT, which in a few left the potential's cell as it was.", "In our tests the cohesive energies of 22 transition metals missed by 0.4 eV per atom on average, and a compound carries its elements' errors in proportion.", "The states at the Fermi level are averaged over about 0.1 eV.", "The formation energy is relative to hcp Mg, hcp Hf and fcc Pd (ferromagnetic in r²SCAN, unlike the real metal; the moments lower that metal by about 10 meV per Pd atom).", "Our list of phases has no other structure of this formula, so none was compared.", "The relaxed crystal is itself among the listed phases, one from the Materials Project."], "structure": {"cell": {"a": 6.477}, "sites": [["Mg", "4a", 0, 0, 0], ["Hf", "4b", 0.5, 0.5, 0.5], ["Pd", "8c", 0.25, 0.25, 0.25]], "relaxed_in": "r²SCAN", "before_relaxation": {"source": "a calculated one from the Open Quantum Materials Database", "space_group": "Fm-3m", "cell": {"a": 6.496}, "sites": [["Mg", "4a", 0, 0, 0], ["Hf", "4b", 0.5, 0.5, 0.5], ["Pd", "8c", 0.25, 0.25, 0.25]]}}, "values": {"formation_energy_eV_per_atom": -0.71, "energy_above_hull_meV_per_atom": 1, "cohesive_energy_eV_per_atom": 4.78, "band_gap_eV": 0.0, "states_at_fermi_level_per_eV_per_atom": 0.53, "unenhanced_sommerfeld_coefficient_mJ_per_K2_per_mol_of_atoms": 1.26, "density_g_per_cm3": 10.16, "volume_Å3_per_atom": 16.98, "magnetic_order": "none", "formation_energy_with_spin_orbit_eV_per_atom": -0.711, "band_gap_with_spin_orbit_eV": 0.0, "states_at_fermi_level_with_spin_orbit_per_eV_per_atom": 0.53, "dimensions_of_bonding": 3, "is_polar": false, "nearest_neighbours_Å": {"Hf–Pd": 2.8, "Mg–Pd": 2.8}, "neighbours": {"Mg": "8 Pd at 2.80 Å and 6 Hf at 3.24 Å", "Hf": "8 Pd at 2.80 Å and 6 Mg at 3.24 Å", "Pd": "4 Mg at 2.80 Å, 4 Hf at 2.80 Å and 6 Pd at 3.24 Å"}, "lowest_mixture_of_other_formulas": [{"formula": "Mg2HfPd3", "space_group": "Cmmm", "share_of_atoms": 0.75, "formation_energy_eV_per_atom": -0.72, "structure_is_by_analogy": true}, {"formula": "HfPd", "space_group": "Cmcm", "share_of_atoms": 0.25, "formation_energy_eV_per_atom": -0.684, "structure_is_from": "the Materials Project"}], "energy_above_that_mixture_meV_per_atom": 1}, "notes_on_the_results": {"notes": ["No lower state came from starting with parallel or opposed spins."]}, "run_times": {"relaxation_and_ground_state": ["The learned potential PET-MAD, first guess at the structure, which DFT may not use (4 atoms): 14 s on 4 vCPUs (AMD EPYC).", "r²SCAN single point, 7 runs: from 4 s (4 atoms, 8×8×8 k-mesh, spin-polarised, light settings) to 14 s (8 atoms, 256 k-points, spin-polarised, light settings) on 4 vCPUs (AMD EPYC), summing to 50 s.", "r²SCAN relaxation, 2 runs (4 atoms): 8 s (8×8×8 k-mesh, 4 steps) and 19 s (15×15×15 k-mesh, 5 steps) on 4 vCPUs (AMD EPYC).", "r²SCAN single point with band energies (4 atoms, 9×9×9 k-mesh, bands at 108 k-points): 8 s on 4 vCPUs (AMD EPYC).", "r²SCAN single point with density of states (4 atoms, 2,000 k-points): 9 s on 4 vCPUs (AMD EPYC).", "r²SCAN+SOC single point with density of states (4 atoms, 2,000 k-points): 11 s on 16 vCPUs (AMD EPYC).", "Together these used 10 vCPU-minutes."]}}